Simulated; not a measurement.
{"material": "amorphous Si₇₅Al₂₅ oxynitride with 5% N", "family": "silicate glasses and oxynitrides", "design": {"base": "Si", "second": "Al", "second_percent": 25, "third": null, "third_percent": 0, "fourth": null, "fourth_percent": 0, "nitrogen": 5}, "nominal_atomic_percent": {"Al": 8.84, "N": 3.23, "O": 61.42, "Si": 26.51}, "method": "One cell of this glass, which learned potentials quenched from the melt and DFT then relaxed. One cell's values scatter about the glass's. Springs kept the hot anions from pairing. So fast a quench leaves more disorder than a real glass has, and the composition may really crystallise or unmix. VASP then calculated the cells in r²SCAN+rVV10 at one k-point, without spin. A cell counts as relaxed if no force is over 0.15 eV/Å. A learned potential proposes how the ions follow a strain or a field, and directions in which it slides are pinned. That can leave one cell's modulus a fifth too high. The moduli are Voigt's averages, an upper bound. Neighbours are counted within 1.32 times the cation's usual distance to its three nearest anions, and their means are over the cations. The mean bond length averages each kind of bond's median. The formation energy is from the elements' crystals and molecules, whose runs had their own cutoff and k-meshes, with no correction. The electrons' responses are plain r²SCAN's. The spectrum is of independent electrons on a finer mesh, with the empty bands raised by HSE06's shift. Tauc's line is fitted where α is 30,000 to 200,000 per cm, and no gap is given where it ends well below the cells' lowest transitions. The index is at 633 nm, from ε∞ in a finite field, with that spectrum's dispersion.", "check_against_measurements": {"summary": "Against measurements on dense films and bulk glasses of oxides and oxynitrides, this method's mean error, and its root-mean-square error in a change, were: density 1% low and 5% (45 cases); Young's modulus 18% low and 21% (29 cases); index 1% high and 3% (34 cases); dielectric constant κ 3% low and 37% (76 cases); Tauc gap 13% low and 23% (31 cases, and 1 with no value). Over amorphous materials of all sorts, they were 1% high and 2% for 50 bond lengths, and 1% high and 13% for 53 coordination numbers. No formation energy or thermal conductivity was compared.", "properties": {"density": {"bar": "met", "least_change_taken_as_resolved": "12%"}, "Young's modulus": {"bar": "missed, with an error in a change of 21% (23% among films), against a bar of 11% and 64% for predicting no change", "least_change_taken_as_resolved": "26%"}, "refractive index": {"bar": "missed, with an error in a change of 4.1% among films, against a bar of 3.5% and 19% for predicting no change", "least_change_taken_as_resolved": "7%"}, "dielectric constant κ": {"bar": "missed, with an error in a change of 37% (45% among films), against a bar of 15% and 90% for predicting no change", "least_change_taken_as_resolved": "57%"}, "Tauc gap": {"bar": "missed, with an error in a change of 23%, against a bar of 9% and 39% for predicting no change", "least_change_taken_as_resolved": "26%"}, "mean bond length": {"bar": "missed, with an error in a change of 2.7% among films, against a bar of 2% and 22% for predicting no change", "least_change_taken_as_resolved": "4%"}, "mean coordination number": {"bar": "missed, with an error in a change of 13% (15% among films), against a bar of 10% and 69% for predicting no change", "least_change_taken_as_resolved": "17%"}}}, "atoms_in_the_cell": {"Al": 8, "N": 4, "O": 60, "Si": 27}, "density_g_per_cm3": 2.536, "youngs_modulus_gpa": 84.595, "mean_coordination": 4.0, "mean_bond_length_angstrom": 1.659, "formation_energy_ev_per_atom": -2.823, "static_dielectric_constant": 5.222, "refractive_index": 1.562, "tauc_gap_ev": 6.165, "bulk_modulus_gpa": 54.731, "shear_modulus_gpa": 34.045, "electronic_dielectric_constant": 2.409, "hse06_gap_between_levels_at_gamma_ev": 5.758, "failures": [], "structure_from_the_learned_potential": {"cubic_cell_side_angstrom": 10.95, "positions_angstrom": {"Al": [[7.255, 5.251, 6.285], [0.073, 0.837, 1.715], [2.956, 8.895, 0.326], [1.648, 6.211, 6.056], [10.7, 2.621, 9.2], [7.416, 2.136, 7.23], [2.761, 3.443, 10.395], [6.647, 4.883, 0.915]], "N": [[8.442, 4.498, 1.354], [1.74, 5.304, 7.686], [5.991, 9.798, 8.331], [6.219, 9.093, 0.078]], "O": [[8.467, 6.321, 3.245], [0.394, 7.323, 5.805], [4.681, 4.64, 3.895], [9.863, 8.563, 3.891], [5.322, 9.555, 5.536], [8.049, 8.339, 1.857], [8.69, 10.592, 9.154], [2.472, 0.86, 4.952], [6.99, 6.462, 10.836], [1.124, 4.468, 5.435], [4.832, 2.296, 5.123], [1.374, 8.369, 0.886], [2.235, 5.926, 1.656], [7.366, 8.404, 4.442], [5.833, 4.716, 9.3], [5.293, 7.36, 9.03], [4.292, 0.583, 6.914], [10.95, 9.23, 9.455], [9.335, 3.176, 10.081], [3.813, 9.965, 1.36], [4.941, 5.192, 1.172], [8.125, 1.802, 1.156], [10.175, 10.773, 0.546], [3.937, 7.447, 0.438], [9.968, 7.09, 8.167], [2.953, 5.295, 10.195], [6.193, 3.154, 0.242], [10.516, 6.458, 1.507], [8.251, 8.792, 7.237], [7.314, 3.573, 6.335], [0.087, 0.948, 9.299], [8.615, 6.322, 5.974], [1.123, 3.776, 9.699], [4.996, 7.387, 3.881], [1.494, 2.949, 3.412], [3.185, 6.304, 5.377], [2.643, 3.475, 1.093], [10.446, 4.717, 3.351], [5.843, 9.722, 2.905], [7.088, 0.292, 6.806], [10.229, 2.75, 5.014], [5.792, 0.658, 1.119], [2.82, 2.793, 6.73], [0.305, 2.926, 7.418], [0.583, 6.585, 9.946], [8.944, 7.953, 10.393], [1.175, 7.387, 3.365], [5.745, 5.929, 5.915], [6.29, 2.799, 2.816], [6.514, 2.194, 8.699], [3.663, 9.381, 9.705], [4.074, 2.738, 9.581], [10.512, 2.533, 1.431], [1.799, 1.047, 1.483], [7.488, 6.266, 8.1], [9.112, 1.793, 7.361], [3.862, 2.174, 2.834], [0.163, 0.556, 6.082], [0.112, 0.453, 3.434], [1.268, 9.523, 4.826]], "Si": [[3.584, 5.956, 0.759], [3.565, 1.604, 5.877], [6.356, 6.223, 9.272], [4.903, 3.053, 3.674], [5.617, 3.115, 9.598], [10.376, 7.733, 9.59], [5.185, 8.921, 9.574], [7.665, 10.091, 8.03], [2.397, 2.344, 2.177], [0.317, 3.67, 4.174], [10.223, 10.647, 9.903], [5.387, 10.049, 1.382], [8.475, 7.929, 3.389], [8.654, 7.223, 7.279], [1.51, 5.414, 9.337], [4.63, 6.046, 4.776], [5.809, 8.754, 4.191], [9.476, 5.464, 2.303], [0.999, 0.145, 4.717], [0.391, 8.224, 4.481], [6.572, 1.991, 1.42], [7.584, 8.077, 0.351], [5.509, 10.491, 6.841], [9.155, 3.023, 0.743], [10.342, 1.911, 6.386], [1.609, 3.819, 6.903], [1.082, 7.072, 1.792]]}}, "structure_relaxed_by_dft": {"cubic_cell_side_angstrom": 10.922, "positions_angstrom": {"Al": [[7.241, 5.242, 6.266], [0.072, 0.839, 1.706], [2.931, 8.881, 0.327], [1.641, 6.215, 6.052], [10.679, 2.614, 9.17], [7.396, 2.122, 7.192], [2.757, 3.412, 10.366], [6.634, 4.875, 0.902]], "N": [[8.417, 4.479, 1.336], [1.746, 5.304, 7.673], [5.978, 9.77, 8.316], [6.186, 9.067, 0.083]], "O": [[8.417, 6.3, 3.23], [0.384, 7.334, 5.828], [4.665, 4.626, 3.898], [9.832, 8.542, 3.888], [5.279, 9.528, 5.526], [8.028, 8.328, 1.856], [8.667, 10.574, 9.138], [2.478, 0.864, 4.929], [6.964, 6.448, 10.805], [1.117, 4.479, 5.424], [4.84, 2.275, 5.121], [1.36, 8.36, 0.912], [2.215, 5.902, 1.647], [7.337, 8.388, 4.444], [5.809, 4.695, 9.266], [5.27, 7.338, 9.0], [4.267, 0.577, 6.92], [0.001, 9.203, 9.418], [9.301, 3.173, 10.027], [3.792, 9.949, 1.359], [4.937, 5.185, 1.183], [8.117, 1.787, 1.143], [10.151, 10.733, 0.551], [3.906, 7.43, 0.437], [9.947, 7.037, 8.162], [2.964, 5.267, 10.172], [6.185, 3.149, 0.238], [10.471, 6.449, 1.496], [8.252, 8.772, 7.228], [7.293, 3.563, 6.303], [0.107, 0.945, 9.279], [8.607, 6.303, 5.947], [1.122, 3.76, 9.673], [4.977, 7.369, 3.852], [1.508, 2.955, 3.409], [3.175, 6.303, 5.368], [2.651, 3.468, 1.092], [10.411, 4.707, 3.332], [5.827, 9.717, 2.901], [7.063, 0.289, 6.778], [10.216, 2.744, 5.001], [5.77, 0.669, 1.098], [2.813, 2.796, 6.707], [0.305, 2.923, 7.401], [0.597, 6.57, 9.943], [8.915, 7.93, 10.365], [1.15, 7.323, 3.38], [5.735, 5.934, 5.904], [6.294, 2.788, 2.817], [6.512, 2.171, 8.671], [3.63, 9.354, 9.673], [4.064, 2.702, 9.551], [10.5, 2.534, 1.4], [1.8, 1.04, 1.481], [7.468, 6.246, 8.07], [9.088, 1.773, 7.339], [3.869, 2.164, 2.83], [0.18, 0.547, 6.071], [0.106, 0.474, 3.426], [1.283, 9.498, 4.779]], "Si": [[3.573, 5.933, 0.762], [3.561, 1.599, 5.87], [6.334, 6.2, 9.239], [4.909, 3.042, 3.676], [5.607, 3.091, 9.567], [10.352, 7.706, 9.575], [5.156, 8.897, 9.551], [7.646, 10.07, 8.008], [2.404, 2.336, 2.178], [0.323, 3.677, 4.163], [10.2, 10.619, 9.876], [5.367, 10.035, 1.377], [8.441, 7.91, 3.388], [8.646, 7.2, 7.257], [1.516, 5.4, 9.322], [4.618, 6.039, 4.766], [5.781, 8.741, 4.18], [9.435, 5.449, 2.288], [1.008, 0.148, 4.697], [0.386, 8.201, 4.479], [6.567, 1.986, 1.416], [7.558, 8.064, 0.352], [5.484, 10.458, 6.832], [9.134, 3.016, 0.72], [10.32, 1.901, 6.369], [1.606, 3.824, 6.89], [1.064, 7.048, 1.796]]}}, "run_times": ["melt and quench on the learned potential PET-MAD-S 1.6 (with VASP's single points, to correct its pressure), 6 runs (99 to 102 atoms): 2,800 to 7,708 s each on 4 vCPUs (AMD EPYC, Intel Xeon).", "r²SCAN+rVV10 relaxation in VASP, 6 runs (99 to 102 atoms): 373 to 1,316 s each on 16 vCPUs (AMD EPYC).", "r²SCAN response to a field in VASP, 4 runs (99 atoms): 1,280 to 1,592 s each on 16 vCPUs (AMD EPYC).", "r²SCAN response to a field in VASP (again, by damped steps, as the Born charges had missed their sum rule), 3 runs (99 atoms): 1,420 to 2,184 s each on 16 vCPUs (AMD EPYC).", "r²SCAN+rVV10 force constants in VASP, 4 runs (99 atoms): 484 to 595 s each on 16 vCPUs (AMD EPYC, Intel Xeon).", "r²SCAN+rVV10 elastic constants in VASP, 5 runs (99 to 102 atoms): 884 to 1,182 s each on 16 vCPUs (AMD EPYC).", "HSE06 levels in VASP, 4 runs (99 atoms): 92 to 196 s each on 16 vCPUs (AMD EPYC).", "r²SCAN optical spectrum in VASP, 4 runs (99 atoms): 510 to 707 s each on 16 vCPUs (AMD EPYC).", "r²SCAN+rVV10 elastic constants in VASP, with no result: 1,281 s on 16 vCPUs (AMD EPYC)."]}